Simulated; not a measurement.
{"formula": "NaBeScTe3", "space_group": "Cmcm", "property": "refractive index and optical absorption", "method": {"name": "r²SCAN+rVV10 by independent particles, moved to HSE06's gap, without excitons, local fields, phonons or spin–orbit coupling", "program": "dft", "known_error": "In our tests on 54 crystals with direct gaps over 1.2 eV, it missed the refractive index measured below the gap by 3% on average, while Abbe numbers were about a quarter too high, and absorption near the edge was often only half the measured."}, "notes": ["If p, d or f levels of Te form a band edge, spin–orbit coupling mixes them, which can brighten a weak or forbidden transition, though not one that parity forbids, and can shrink the spread between polarisations.", "The onsets share the error of HSE06's gap. In our tests on 150 semiconductors to which it gave 1 to 4 eV, HSE06 missed the measured gap by 0.3 eV on average, and was up to about 1 eV too narrow in ionic ones.", "Coordinates of k are in the reciprocal axes of the conventional cell.", "The remaining notes are on the crystal's structure and ground state.", "Without spin–orbit coupling, a narrow gap in r²SCAN+rVV10 of a compound of Sb, Te, Hg or Tl can be too wide as well as too narrow.", "With spin–orbit coupling a gap in r²SCAN+rVV10 is usually too narrow, so it needn't be nearer the real one than the gap without."], "caution": "Some of these results are doubtful; see the notes after them.", "values": {"refractive_index_at_long_wavelengths": 2.8, "electronic_permittivity": 7.84, "refractive_index_at_589_nm": 3.34, "refractive_index_at_589_nm_by_polarisation": {"along a": 3.61, "along b": 3.05, "along c": 3.41}, "birefringence_at_long_wavelengths": 0.294, "birefringence_at_589_nm": 0.559, "abbe_number": null, "onset_of_direct_absorption_at_1_per_μm_eV": 1.68, "onset_above_band_gap_eV": 0.15, "onset_of_direct_absorption_at_10_per_μm_eV": 2.16, "direct_absorption_at_589_nm_per_μm": 7.7, "efficiency_of_an_ideal_solar_cell_0.5_μm_thick_by_direct_absorption_percent": 26.0}, "structure": {"cell": {"a": 4.071, "b": 14.332, "c": 11.04}, "sites": [["Na", "4c", 0, 0.2438, 0.25], ["Be", "4c", 0, 0.5316, 0.25], ["Sc", "4a", 0, 0, 0], ["Te", "4c", 0, 0.9252, 0.25], ["Te", "8f", 0, 0.367, 0.5706]], "relaxed_in": "r²SCAN+rVV10", "starting_structure": "a calculated one from the Open Quantum Materials Database"}, "ground_state": {"method": "r²SCAN+rVV10", "program": "dft", "energy_above_hull_meV_per_atom": 61, "magnetic_order": "none"}, "notes_on_the_results": {"notes": ["Every transition is moved up by 0.45 eV, which makes the least direct gap 1.66 eV, as in HSE06. The band gap in HSE06 is 1.53 eV, and without phonons nothing is absorbed between the two.", "The transition across r²SCAN+rVV10's least direct gap, at the zone-boundary point k = (0, 1, 0), is weak: its Kane energy 2|p|²/m is 0.81 eV, as a mean over polarisations (2.4 along a, 0.00 along b and 0.09 along c). That is summed over the 2 transitions within about 0.03 eV of the lowest. The first transition at that point whose mean Kane energy is 1 eV or more lies 0.67 eV higher.", "Some polarisation reaches 1 per μm at 1.66 eV, and at 2.18 eV all of them do, a spread of 0.52 eV. By axis, it is first reached at 1.66 eV along a, 2.12 eV along b and 2.18 eV along c.", "Up to 9 eV, the mean ε₂, smoothed by 0.1 eV, has peaks of 7.6 at 3.3 eV, 8.7 at 4.1 eV and 10 at 5.8 eV.", "Light of 589 nm lies above the direct gap, so the index there is the real part of a complex one, which we haven't tested and which can change fast with the wavelength. The mean index doesn't rise from 656 nm to 486, where it is 3.21 and 3.20, so it has no Abbe number.", "Sunlight (AM1.5G) offers 28.0 mA/cm² above the band gap of 1.53 eV, of which a film 500 nm thick on a mirror, with no reflection at its front, absorbs 23.0 by direct transitions. With only the radiative loss of a perfect absorber with that gap, a film's efficiency would be 26.0%.", "Spin–orbit coupling, which is left out, narrows the least direct gap by 0.33 eV, and may move the onsets by as much. The absorption at 589 nm could then be much stronger. A solar cell's efficiency could be far from this one."]}, "run_times": {"this_property": ["HSE06 single point with band energies (12 atoms, 81 k-points, bands at 5 k-points): 55 s on 16 vCPUs (Intel Xeon).", "r²SCAN+rVV10 single point with independent-particle optics (12 atoms, 81 k-points, 138 bands, k·p interpolation between the k-points): 70 s on 4 vCPUs (Intel Xeon).", "r²SCAN+rVV10 single point with independent-particle optics (12 atoms, 81 k-points, 1 k-point for the optics, 29 empty bands): 34 s on 4 vCPUs (Intel Xeon).", "Together these used 22 vCPU-minutes."]}}